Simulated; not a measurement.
{"formula": "CaCuGe", "space_group": "P-6m2", "property": "relaxed structure and formation energy", "method": {"name": "r²SCAN", "program": "dft", "known_error": "On alloys and other crystals with few anions or none in our tests, it missed measured formation enthalpies by 0.05 eV per atom and volumes by 1.5% on average. Its competing phases and elements may have used any of our builds. Put on one zero, their energies agreed within 0.13 meV per atom in nine of ten, but about one magnetic run in fifty ended in another state."}, "notes": ["The hull is built from a list of measured and predicted phases of these elements, in the same method. Most of those were relaxed by a learned potential and then loosely by DFT, which in a few left the potential's cell as it was.", "In our tests the cohesive energies of 22 transition metals missed by 0.4 eV per atom on average, and a compound carries its elements' errors in proportion.", "The states at the Fermi level are averaged over about 0.1 eV.", "The formation energy is relative to fcc Ca, fcc Cu and diamond Ge."], "values": {"formation_energy_eV_per_atom": -0.495, "energy_above_hull_meV_per_atom": 21, "cohesive_energy_eV_per_atom": 3.78, "band_gap_eV": 0.0, "states_at_fermi_level_per_eV_per_atom": 0.36, "unenhanced_sommerfeld_coefficient_mJ_per_K2_per_mol_of_atoms": 0.84, "density_g_per_cm3": 4.9, "volume_Å3_per_atom": 19.9, "magnetic_order": "none", "dimensions_of_bonding": 3, "is_polar": false, "nearest_neighbours_Å": {"Cu–Ge": 2.46, "Ca–Ge": 3.11}, "neighbours": {"Ca": "6 Ge at 3.11 Å and 6 Cu at 3.11 Å", "Cu": "3 Ge at 2.46 Å and 6 Ca at 3.11 Å", "Ge": "3 Cu at 2.46 Å and 6 Ca at 3.11 Å"}, "shortest_distances_of_other_pairs_Å": {"Ca–Ca": 3.81, "Cu–Cu": 3.81, "Ge–Ge": 3.81}, "lowest_mixture_of_other_formulas": [{"formula": "Ca3CuGe3", "space_group": "C2/m", "share_of_atoms": 0.778, "formation_energy_eV_per_atom": -0.66, "structure_is_from": "Alexandria"}, {"formula": "Cu", "share_of_atoms": 0.222}], "energy_above_that_mixture_meV_per_atom": 18}, "measured": ["Measured on CaCuGe (Pna21): volume 19.46 Å³/atom (diffraction)."], "structure": {"cell": {"a": 4.254, "c": 3.808}, "sites": [["Ca", "1a", 0, 0, 0], ["Cu", "1d", "1/3", "2/3", 0.5], ["Ge", "1f", "2/3", "1/3", 0.5]], "relaxed_in": "r²SCAN", "before_relaxation": {"source": "a calculated one from the Materials Project", "space_group": "P-6m2", "cell": {"a": 4.259, "c": 3.84}, "sites": [["Ca", "1a", 0, 0, 0], ["Cu", "1d", "1/3", "2/3", 0.5], ["Ge", "1f", "2/3", "1/3", 0.5]]}}, "notes_on_the_results": {"notes": ["DFT reaches this structure both by itself and after a learned potential has taken the relaxation's first steps. No distortion of lower symmetry was looked for, except any that an order of spins or orbitals brings, so the crystal may be unstable against one.", "The crystal lies 21 meV per atom above another structure of this formula, one from the Materials Project in space group Pnma. That structure has a formation energy of −0.515 eV per atom and 19.0 Å³ per atom, and is listed with 36 atoms in its primitive cell. On its own mesh of k-points, that structure's gap is zero in r²SCAN. The Materials Project or the COD lists a sample in that space group.", "No lower state came from starting with parallel spins."]}, "run_times": {"relaxation_and_ground_state": ["r²SCAN single point, 5 runs (3 atoms): from 3 s (640 k-points, light settings) to 10 s (640 k-points, spin-polarised, light settings) on 4 vCPUs, summing to 36 s.", "r²SCAN relaxation, 4 runs (3 atoms): from 5 s (7×7×7 k-mesh, 4 steps) to 49 s (4,608 k-points, 8 steps) on 4 vCPUs (Intel Xeon), summing to 72 s.", "r²SCAN single point with band energies (3 atoms, 810 k-points, bands at 288 k-points): 7 s on 4 vCPUs (Intel Xeon 6975P-C).", "Together these used 7.7 vCPU-minutes."]}}